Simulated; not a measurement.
{"formula": "MnPO4", "space_group": "C2/c", "property": "orbital make-up of the electronic states", "method": {"name": "r²SCAN+U (U = 1.7 eV on Mn), with Löwdin's projections of the states", "program": "our DFT code", "known_error": "In our tests on eleven compounds of Cr to Ni, VASP's U, which acts on other orbitals than our DFT code's, gave the d states 1 to 9 points more of the valence edge, in one made the lowest empty state another band's, and moved the d states' centre up by up to 0.4 eV and the anion's p down by up to 0.6 in the five where those were compared, while another choice of orbitals often changes a share by 10 to 60% of itself."}, "notes": ["Our DFT code projects the states on free atoms' orbitals, made orthogonal by Löwdin's method, and our own script averages over energy, so counts and shares are approximate.", "A shell's centre is the mean energy of the middle 80% of its filled states, over all its element's atoms, and its marks are the means around their 10% and 90% points. Its count includes its share of the bonds, so a formally empty shell has one too.", "What a shell has below the lowest energy that is counted, as in the 2s bands of N, O and F, is left out, so its count can be short.", "Energies are from the valence-band top, and states are counted down to −12 eV. A shell may have gaps between its marks, so its centre is a mean and needn't be a level. Weight in a distant band can pull a mark far out, and the centre too.", "The U lowers the filled states of the shell that it acts on and raises the empty ones, so these figures depend on its size.", "The shares of the highest filled and the lowest empty state are means over any states that are degenerate with them. Those within 0.3 eV can differ, since a flatter band nearby can outweigh that state.", "The rest of the states lies in shells that aren't named, such as most elements' outer s, or in no orbital, as between the atoms. Most metals' empty p shells aren't projected on, so their neighbours' counts and shares take in part of that weight.", "The remaining notes are on the crystal's structure and ground state.", "In our tests on oxides, the gap in r²SCAN with a U missed measured ones by 0.5 eV on average, and was about as often too wide as too narrow.", "r²SCAN+U can choose the wrong magnetic order, or give one to a crystal that really has none."], "caution": "The crystal's structure or ground state is in some doubt; see the notes after the results.", "values": {"filled_shells": {"Mn 3d": {"electrons_per_atom": 4.9, "centre_eV": -3.66, "lower_mark_eV": -6.2, "upper_mark_eV": -1.1}, "P 3p": {"electrons_per_atom": 1.0, "centre_eV": -5.75, "lower_mark_eV": -7.1, "upper_mark_eV": -2.9}, "O 2p": {"electrons_per_atom": 5.0, "centre_eV": -3.53, "lower_mark_eV": -7.1, "upper_mark_eV": -1.0}}, "shares_within_0.3_eV_of_the_valence_band_top_percent": {"O 2p": 70, "Mn 3d": 26, "P 3p": 1, "the rest": 3}, "shares_within_0.3_eV_of_the_conduction_band_bottom_percent": {"Mn 3d": 58, "O 2p": 28, "P 3p": 3, "the rest": 10}, "shares_of_the_highest_filled_state_percent": {"O 2p": 73, "Mn 3d": 22, "P 3p": 1, "the rest": 4}, "shares_of_the_lowest_empty_state_percent": {"Mn 3d": 61, "O 2p": 23, "P 3p": 6, "the rest": 11}, "other_spins_edge_below_the_valence_band_top_eV": 0.56, "other_spins_edge_above_the_conduction_band_bottom_eV": 1.9, "top_and_bottom_have_opposite_spins": false}, "structure": {"cell": {"a": 5.284, "b": 7.711, "c": 6.525, "beta": 95.71}, "sites": [["Mn", "4a", 0, 0, 0], ["P", "4e", 0, 0.3463, 0.25], ["O", "8f", 0.0032, 0.2389, 0.0546], ["O", "8f", 0.2401, 0.4643, 0.2676]], "relaxed_in": "r²SCAN+U (U = 1.7 eV on Mn)", "starting_structure": "a calculated one from the Alexandria database"}, "ground_state": {"method": "r²SCAN+U", "program": "our DFT code", "energy_above_hull_meV_per_atom": 0, "magnetic_order": "ferromagnetic"}, "notes_on_the_results": {"notes": ["The remaining notes are on the crystal's structure and ground state.", "The gap depends on the magnetic order: on the k-points of the final runs in r²SCAN+U, an order with opposed spins at +5.0 meV per Mn has a gap about 0.4 eV wider than the given order's.", "The electrons with a U may settle in several states, and this is the lowest that a search found in this cell."]}, "run_times": {"this_property": ["Our DFT code, r²SCAN+U single point with density of states (12 atoms, 144 k-points, 1,521-point k-mesh for the density of states, spin-polarised): 43 s on 16 vCPUs (AMD EPYC)."]}}